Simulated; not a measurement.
{"formula": "BeAl2O4", "space_group": "Pnma", "property": "relaxed structure and ground state", "method": {"name": "rVV10", "program": "VASP 6.6.1", "in_general": "The crystal is relaxed with density functional theory in VASP, a plane-wave PAW code, using rVV10, a nonlocal van der Waals functional, with spin. DFT starts from a learned potential's guess (PET-MAD or PET-OMat) where that lies near the starting structure, and from the starting structure too where the guess goes far. A few collinear magnetic orders are tried wherever a moment survives, and the relaxation keeps the starting symmetry unless such an order lowers it. All this is at 0 K, for perfectly ordered crystals, without zero-point energy, spin–orbit coupling or a Hubbard U. VASP gives the energies, forces and stresses, and our own optimiser moves the atoms and the cell, with the stress corrected for the finite cutoff."}, "values": {"volume_Å3_per_atom": 8.45, "density_g_per_cm3": 3.57, "formation_energy_eV_per_atom": -3.137, "band_gap_eV": 5.97, "least_direct_gap_eV": 5.97, "magnetic_order": "none"}, "structure": {"cell": {"a": 9.528, "b": 5.547, "c": 4.476}, "sites": [["Be", "4c", 0.093, 0.25, 0.4344], ["Al", "4a", 0, 0, 0], ["Al", "4c", 0.2736, 0.25, 0.9942], ["O", "4c", 0.0906, 0.25, 0.7874], ["O", "4c", 0.4336, 0.25, 0.2406], ["O", "8d", 0.163, 0.0159, 0.258]], "relaxed_in": "rVV10", "starting_structure": "a measured one from the Crystallography Open Database", "before_relaxation": {"space_group": "Pnma", "cell": {"a": 9.396, "b": 5.471, "c": 4.424}, "sites": [["Be", "4c", 0.0929, 0.25, 0.4333], ["Al", "4a", 0, 0, 0], ["Al", "4c", 0.2731, 0.25, 0.9949], ["O", "4c", 0.0901, 0.25, 0.7874], ["O", "4c", 0.433, 0.25, 0.2422], ["O", "8d", 0.1631, 0.0154, 0.2568]]}}, "measured": ["Measured at 298 K: a = 9.396 Å, b = 5.471 Å and c = 4.424 Å (Hazen and Finger, Physics and Chemistry of Minerals, 1987; COD 9005861). The relaxed volume is 4.0% larger. In the measured cell, the relaxed fractional coordinates put every atom within 0.01 Å of its measured place."], "notes_on_the_results": {"notes": ["Relaxed BeAl₂O₄: space group Pnma, 28 atoms in the primitive cell, 8.45 Å³ per atom, 3.57 g/cm³", "Neighbours: Be has 4 O (1 at 1.58, 2 at 1.66 and 1 at 1.71 Å) [BeO₄ tetrahedron, angles 98 to 119°]. Al1 has 6 O (2 at 1.89, 2 at 1.92 and 2 at 1.94 Å) [AlO₆ octahedron, angles 83 to 97°]. Al2 has 6 O at 1.88 to 2.05 Å [AlO₆ octahedron, angles 79 to 101°]. O1 has 1 Be at 1.58 Å and 3 Al (2 at 1.89 and 1 at 1.97 Å). O2 has 1 Be at 1.71 Å and 3 Al (1 at 1.88 and 2 at 1.92 Å). O3 has 1 Be at 1.66 Å and 3 Al (1 at 1.91, 1 at 1.94 and 1 at 2.05 Å). The shortest Be–Al distance is 2.55 Å, Al–Al 2.77 Å and Be–Be 3.34 Å.", "Formation energy: −3.137 eV per atom, from hcp Be (space group P6_3/mmc), fcc Al (space group Fm-3m) and O₂ molecules.", "Magnetism: no moments survive from a start with parallel spins.", "Band gap (rVV10): 5.97 eV, direct, at Γ."]}, "run_times": {"this_calculation": ["VASP, rVV10 single point, 2 runs (28 atoms): 44 s (24 k-points, spin-polarised, light settings) and 99 s (80 k-points) on 32 vCPUs (AMD EPYC).", "The learned potential PET-OMat, finite-difference Hessian to precondition DFT's relaxation (28 atoms): 9 s on 4 vCPUs (AMD EPYC).", "VASP, rVV10 relaxation (28 atoms, 24 k-points, 3 steps): 87 s on 32 vCPUs (AMD EPYC).", "VASP, rVV10 single point with band energies (28 atoms, 40 k-points, bands at 75 k-points): 2.7 min on 32 vCPUs (AMD EPYC).", "Together these used 3.5 vCPU-hours."]}}